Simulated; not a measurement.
{"formula": "Cu2ZnGeTe4", "space_group": "I-4", "property": "Seebeck coefficient against doping and temperature", "of": {"carriers": "holes"}, "method": {"name": "Boltzmann equation at a constant relaxation time, on HSE06's bands with spin–orbit coupling, as our own script fitted them to its levels and r²SCAN's", "program": "The DFT code and BoltzTraP2 26.3.1", "known_error": "In our tests on five undoped semimetals at 300 K, it had the wrong sign in two, and missed the measured coefficients by 8 to 79 μV/K, while it gave another, Fe₂VAl, a false gap of about 1 eV. Our only test on a doped crystal whose bands overlap by over 0.1 eV in r²SCAN was Cu₃SbSe₄, which is really a semiconductor, and there it missed measured coefficients by up to 370 μV/K."}, "notes": ["BoltzTraP2 interpolated the bands from 253 k-points that symmetry leaves distinct, and misses further points near the edges by about 2 meV.", "The undoped values hang on the gap, and the coefficient above all on the assumption that electrons and holes have the same relaxation time. At 300 K they hold only for a perfect crystal, since a real one's defects can outnumber so few carriers.", "Each mass is that of one parabolic band with as many holes and the same conductivity or Seebeck coefficient. Those are of the holes alone, and count the undoped crystal's own among them.", "The values without an axis are for grains of all orientations side by side.", "While one sign of carrier conducts, the coefficient depends on how the relaxation time changes with energy, and not on its length. The second set of values has scattering in proportion to the density of states, which in doped crystals missed measurements by more, nearly always falling short, and sometimes had the wrong sign.", "Doping only moves the Fermi level in the static crystal's bands, which is crude at 10²¹ per cm³. Phonon drag and polarons are left out, and whether the crystal can be so doped or so heated isn't calculated.", "The remaining notes are on the crystal's structure and ground state.", "r²SCAN+rVV10 puts Cu's and Ag's filled d levels too high, so such a compound's gap is typically 0.6 to 1.1 eV too narrow, and can close."], "caution": "Some of these results are doubtful; see the notes after them.", "values": {"net_doping_per_cm3": [1e+18, 1e+19, 1e+20, 1e+21], "seebeck_coefficient_microvolt_per_K": {"300 K": [415, 224, 80, 27], "600 K": [222, 312, 147, 55], "900 K": [10, 230, 198, 82]}, "seebeck_coefficient_with_scattering_by_density_of_states_microvolt_per_K": {"300 K": [353, 170, 42, 5], "600 K": [109, 246, 90, 12], "900 K": [-52, 137, 128, 21]}, "seebeck_coefficient_by_axis_microvolt_per_K": {"a": {"300 K": [414, 222, 78, 28], "600 K": [205, 310, 146, 56], "900 K": [-18, 215, 198, 83]}, "c": {"300 K": [417, 227, 83, 25], "600 K": [260, 317, 148, 52], "900 K": [76, 261, 198, 80]}}, "conductivity_over_relaxation_time_1e18_per_ohm_m_s": {"300 K": [0.077, 0.76, 6.7, 50], "600 K": [0.12, 0.69, 6.4, 49], "900 K": [0.66, 0.89, 6.0, 48]}, "conductivity_over_relaxation_time_by_axis_1e18_per_ohm_m_s": {"a": {"300 K": [0.078, 0.77, 6.6, 51], "600 K": [0.13, 0.7, 6.3, 50], "900 K": [0.69, 0.9, 6.0, 48]}, "c": {"300 K": [0.075, 0.74, 6.8, 49], "600 K": [0.12, 0.69, 6.5, 48], "900 K": [0.59, 0.87, 6.1, 47]}}, "undoped_seebeck_coefficient_microvolt_per_K": {"300 K": -110, "600 K": -56, "900 K": -26}, "undoped_seebeck_coefficient_with_scattering_by_density_of_states_microvolt_per_K": {"300 K": -260, "600 K": -135, "900 K": -78}, "undoped_seebeck_coefficient_by_axis_microvolt_per_K": {"a": {"300 K": -126, "600 K": -78, "900 K": -54}, "c": {"300 K": -73, "600 K": -4, "900 K": 41}}, "undoped_conductivity_over_relaxation_time_1e18_per_ohm_m_s": {"300 K": 0.001, "600 K": 0.11, "900 K": 0.66}, "undoped_conductivity_over_relaxation_time_by_axis_1e18_per_ohm_m_s": {"a": {"300 K": 0.0011, "600 K": 0.11, "900 K": 0.7}, "c": {"300 K": 0.00096, "600 K": 0.099, "900 K": 0.58}}, "undoped_carriers_of_each_sign_per_cm3": {"300 K": 5700000000000000.0, "600 K": 6.7e+17, "900 K": 4.7e+18}, "fermi_level_below_the_valence_band_top_eV": {"300 K": [-0.05, 0.01, 0.13, 0.47], "600 K": [-0.16, -0.05, 0.11, 0.46], "900 K": [-0.19, -0.12, 0.07, 0.44]}, "conductivity_mass_in_electron_masses": {"300 K": [0.36, 0.37, 0.42, 0.56], "600 K": [0.41, 0.41, 0.44, 0.57], "900 K": [0.44, 0.45, 0.47, 0.59]}, "seebeck_mass_in_electron_masses": {"300 K": [0.54, 0.55, 0.6, 0.91], "600 K": [0.59, 0.59, 0.64, 0.93], "900 K": [0.65, 0.65, 0.69, 0.95]}, "highest_power_factor_over_relaxation_time_1e10_W_per_m_K2_s": {"300 K": 4.6, "600 K": 15, "900 K": 32}, "doping_at_that_power_factor_per_cm3": {"300 K": 4e+19, "600 K": 1e+21, "900 K": 1e+21}, "seebeck_coefficient_at_that_power_factor_microvolt_per_K": {"300 K": 131, "600 K": 55, "900 K": 82}, "with_a_coefficient_of_at_least_100_microvolt_per_K": {"highest_power_factor_over_relaxation_time_1e10_W_per_m_K2_s": {"600 K": 14, "900 K": 31}, "doping_at_that_power_factor_per_cm3": {"600 K": 2e+20, "900 K": 6e+20}, "seebeck_coefficient_at_that_power_factor_microvolt_per_K": {"600 K": 100, "900 K": 101}}, "gap_of_these_bands_eV": 0.37}, "structure": {"cell": {"a": 5.992, "c": 11.922}, "sites": [["Cu", "2a", 0, 0, 0], ["Cu", "2c", 0, 0.5, 0.25], ["Zn", "2b", 0, 0, 0.5], ["Ge", "2d", 0, 0.5, 0.75], ["Te", "8g", 0.239, 0.2491, 0.1236]], "relaxed_in": "r²SCAN+rVV10", "starting_structure": "a calculated one from the Materials Project"}, "ground_state": {"method": "r²SCAN+rVV10", "program": "dft", "energy_above_hull_meV_per_atom": 11, "magnetic_order": "none"}, "notes_on_the_results": {"notes": ["The bands are r²SCAN's, corrected by a fit to HSE06's own levels at 35 k-points. Near the edges the fit misses a point that is left out of it by about 5 meV, on average.", "The bands have a gap of 0.37 eV, against an overlap of 0.10 eV in r²SCAN with spin–orbit coupling. HSE06 was made self-consistent on a thin k-mesh, which can widen a narrow gap by about 0.05 eV.", "Within 0.3 eV of their top, the valence bands have maxima at Γ (one valley, shared by 2 bands).", "If the real crystal has a gap, even HSE06 may leave it too narrow or closed, since the structure was relaxed without one, which can move the bonds that set it.", "The undoped crystal's own electrons and holes change the coefficient by 10 μV/K or more up to 10¹⁸ per cm³ at 600 K and up to 10¹⁹ at 900 K, and the second set's often at heavier doping and lower temperature too. Those values hang on the gap, and on giving electrons and holes the same relaxation time.", "The highest power factor is sought among the dopings of 10¹⁷ to 10²¹ per cm³ that give the coefficient the carriers' own sign, and leave the Fermi level within 0.5 eV of the gap. At 600 and 900 K it is still rising at one of those limits. At 600 and 900 K its coefficient is under 100 μV/K in size, so the carriers' own conduction of heat would leave a poor thermoelectric."]}, "run_times": {"this_property": ["r²SCAN single point, 2 runs (8 atoms): 5 s (4×4×4 k-mesh) and 19 s (432 k-points) on 4 vCPUs (AMD EPYC).", "r²SCAN single point with band energies (8 atoms, 200 k-points, bands at 162 k-points): 16 s on 16 vCPUs (AMD EPYC).", "r²SCAN single point with band energies, 2 runs (8 atoms, 200 k-points): 12 s (bands at 3 k-points) and 38 s (bands at 22 k-points) on 4 vCPUs (AMD EPYC).", "r²SCAN+SOC single point with band energies, 8 runs (8 atoms, 245 k-points): from 39 s (bands at 3 k-points) to 1.8 min (bands at 118 k-points) on 16 vCPUs (AMD EPYC), summing to 8.6 min.", "Gaussian-process model of a hybrid's correction to the bands, 3 runs: 1 to 2 s each on 4 vCPUs (AMD EPYC), summing to 4 s.", "HSE06+SOC single point with band energies, 2 runs (8 atoms, 16 k-points, light settings): 6.8 min (bands at 18 k-points) and 16 min (bands at 12 k-points) on 16 vCPUs.", "BoltzTraP2, band interpolation and Boltzmann transport (8 atoms, 8 bands, 253 irreducible k-points): 10 s on 4 vCPUs (AMD EPYC).", "BoltzTraP2, band interpolation and search for valleys (8 atoms, 8 bands, 253 irreducible k-points): 8 s on 4 vCPUs (AMD EPYC).", "Together these used 8.5 vCPU-hours."]}}